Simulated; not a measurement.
{"formula": "C7H7NO", "space_group": "P2_1/c", "property": "Bader charges", "method": {"name": "r²SCAN+rVV10, with Bader's analysis of the density", "program": "our DFT code", "known_error": "In our tests on over 100 crystals, our DFT code's and VASP's mean charges of an element differed by 0.01 e in the median, and by about 0.3 e at most, in perchlorates, where our DFT code's match a calculation with all the electrons."}, "notes": ["Sites are numbered by element in the order of the structure's list, and are given only where an element's atoms differ by 0.05 e or more.", "A Bader charge is not an oxidation state: in a salt it's usually smaller, and in an alloy it also counts how the atoms share the space.", "Our own script averages the atoms' charges, and gives any maximum of the density on a bond between two like atoms of a non-metal or metalloid to those atoms.", "The remaining notes are on the crystal's structure and ground state.", "In a crystal of molecules, the gap in r²SCAN+rVV10 was typically 35 to 45% narrower than by G₀W₀ in our tests."], "structure": {"cell": {"a": 7.158, "b": 12.808, "c": 6.5, "beta": 109.97}, "sites": [["C", "4e", 0.089, 0.0703, 0.234], ["C", "4e", 0.12, 0.1476, 0.4249], ["C", "4e", 0.1987, 0.525, 0.844], ["C", "4e", 0.2508, 0.6237, 0.8048], ["C", "4e", 0.2475, 0.0923, 0.6299], ["C", "4e", 0.3733, 0.6659, 0.0116], ["C", "4e", 0.3924, 0.5926, 0.1716], ["H", "4e", -0.0195, 0.1701, 0.4465], ["H", "4e", 0.0686, 0.554, 0.3505], ["H", "4e", 0.149, 0.1005, 0.1119], ["H", "4e", 0.1941, 0.2198, 0.4056], ["H", "4e", 0.2098, 0.6629, 0.6491], ["H", "4e", 0.4423, 0.7421, 0.0386], ["H", "4e", 0.4734, 0.5919, 0.3453], ["O", "4e", 0.308, 0.124, 0.8171], ["N", "4e", 0.2848, 0.507, 0.0667]], "relaxed_in": "r²SCAN+rVV10", "starting_structure": "a measured one from the Crystallography Open Database"}, "values": {"mean_charges_e": {"C": 0.29, "H": 0.08, "O": -1.24, "N": -1.38}, "charges_of_unlike_sites_e": {"C1": 0.02, "C2": -0.04, "C3": 0.31, "C4": -0.01, "C5": 1.49, "C6": -0.05, "C7": 0.3, "H1": 0.07, "H2": 0.04, "H3": 0.06, "H4": 0.11, "H5": 0.07, "H6": 0.09, "H7": 0.15}, "mean_basin_volumes_Å3": {"C": 9.6, "H": 6.2, "O": 18.5, "N": 10.6}}, "ground_state": {"method": "r²SCAN+rVV10", "program": "our DFT code", "energy_above_hull_meV_per_atom": 192, "magnetic_order": "none"}, "notes_on_the_results": {"notes": ["The remaining notes are on the crystal's structure and ground state.", "Its volume ends 6% smaller than in the measured structure from which it began. The calculation leaves out thermal and zero-point expansion."]}, "run_times": {"this_property": ["Our DFT code, r²SCAN+rVV10 single point with Bader charges (64 atoms, 90 k-points): 33 s on 16 vCPUs (AMD EPYC)."]}}